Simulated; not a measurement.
{"formula": "Ca6Bi2AsP", "space_group": "P2_1/c", "property": "point defect", "of": {"defect": "Bi vacancy"}, "method": {"name": "HSE06 supercell at one k-point, with the atoms held where r²SCAN+rVV10 left them after a search in PBEsol, and corrected for its size", "program": "VASP 6.6.1, with our DFT code for the band gap and the permittivities, and pydefect 0.10.1 for the correction", "known_error": "Seven anion vacancies' levels were 0.5 eV from measured ones on average."}, "notes": ["Charges from +3 to −1 were calculated, in a supercell of 60 atoms whose images lie 10.9 Å apart. There, at one mean-value k-point, away from Γ, VASP relaxed eleven defect structures with PBEsol, and then, with r²SCAN+rVV10, the best at each charge that the defect held. A relaxation stops, often at its first step in the second functional, once it is predicted to gain under 4 meV more in the first or 8 meV in the second, and that gain is counted. One that runs out of steps may have up to 50 meV left. The size correction (after Kumagai and Oba) uses a static permittivity of 17 to 25 by axis.", "A shallow level's depth isn't the hybrid's own, since the model takes its mass and permittivity from the study in r²SCAN.", "The remaining notes are on the crystal's structure and ground state.", "Without spin–orbit coupling, the gap in r²SCAN+rVV10 of a compound of Pb, Bi or Po can be far wider than the real one, as it is in PbTe and Bi₂Te₃.", "With spin–orbit coupling a gap in r²SCAN+rVV10 is usually too narrow, so it needn't be nearer the real one than the gap without."], "caution": "Some of these results are doubtful; see the notes after them.", "structure": {"cell": {"a": 7.514, "b": 7.875, "c": 13.065, "beta": 125.12}, "sites": [["Ca", "4e", 0.1447, 0.0444, 0.2525], ["Ca", "4e", 0.2504, 0.6944, 0.054], ["Ca", "4e", 0.3635, 0.1993, 0.0547], ["Bi", "4e", 0.2678, 0.0653, 0.7499], ["As", "2a", 0, 0, 0], ["P", "2d", 0.5, 0, 0.5]], "relaxed_in": "r²SCAN+rVV10", "starting_structure": "a calculated one from the Alexandria database"}, "values": {"host_band_gap_eV": 1.37, "stable_charges": [3, 2, 1, 0], "transition_levels": [{"charges": "+3/+2", "above_valence_band_eV": 0.45, "below_conduction_band_eV": 0.92}, {"charges": "+2/+1", "above_valence_band_eV": 0.72, "below_conduction_band_eV": 0.65}, {"charges": "+1/0", "above_valence_band_eV": 1.37, "below_conduction_band_eV": 0.0, "kind": "shallow donor"}]}, "ground_state": {"method": "r²SCAN+rVV10", "program": "our DFT code", "energy_above_hull_meV_per_atom": 6, "magnetic_order": "none"}, "notes_on_the_results": {"notes": ["VASP then ran HSE06 on four of the defect's structures and on the perfect cell, with the atoms held. Those are the states that were stable in r²SCAN or might become so, and the hybrid hasn't tested any other charge. The valence-band top is the perfect cell's highest level, moved by r²SCAN's step from its k-point to the true top, and the gap of 1.4 eV is HSE06's by our DFT code. These values leave out spin–orbit coupling, which narrows the ground state's gap by 0.28 eV.", "As the Fermi level rises through the gap, the defect's charge goes from +3 to +2, then +1, then 0. (+3/+2) lies 0.45 eV above the valence-band top and 0.92 eV below the conduction-band bottom. (+2/+1) lies 0.72 eV above the valence-band top and 0.65 eV below the conduction-band bottom. (+1/0) is shallow: no deeper state of its electron was found, and a hydrogen-like model with a calculated band mass of 0.26 free-electron masses binds it by under 0.01 eV. No negative state was found to be stable in the gap.", "Counting from the valence-band top, the study from r²SCAN+rVV10's energies, in the same gap, has (+3/+2) at 0.34 eV; (+2/+1) at 0.71 eV; (+1/0) at 1.31 eV.", "At a charge of +3, its 8 nearest Ca (at first 3.20 to 3.77 Å away) move by 0.3 to 0.7 Å outwards. At a charge of +2, with one unpaired electron and 37% of the atoms' spin on three Ca and one As, its 8 nearest Ca (at first 3.20 to 3.77 Å away) move by up to 0.4 Å outwards. At a charge of +1, its 8 nearest Ca (at first 3.20 to 3.77 Å away) move by up to 0.3 Å outwards and 0.1 Å inwards.", "No search was made for a distortion that traps its electron on the host's atoms, and one so light is taken to stay free."]}, "run_times": {"this_property": ["Our DFT code, r²SCAN single point (20 atoms, 18 k-points): 19 s on 4 vCPUs (AMD EPYC).", "Our DFT code, r²SCAN single point (20 atoms, 72 k-points): 20 s on 16 vCPUs (AMD EPYC).", "Our DFT code, r²SCAN single point with band energies (20 atoms, 18 k-points, bands at 53 k-points): 23 s on 16 vCPUs (AMD EPYC).", "Our DFT code, r²SCAN single point with band energies (20 atoms, 18 k-points, bands at 5 k-points): 26 s on 4 vCPUs (AMD EPYC).", "Our DFT code, HSE06 single point (20 atoms, 24 k-points): 3.4 min on 32 vCPUs (Intel Xeon).", "Our DFT code, r²SCAN single point with band energies (20 atoms, 36 k-points, bands at 4 k-points): 7 s on 16 vCPUs (AMD EPYC).", "Our DFT code, r²SCAN DFPT Γ-point phonons, permittivity and Born charges with their ground state (20 atoms, 36 k-points, further k-points of its own for the field's response): 4.8 min on 16 vCPUs (Intel Xeon).", "pydefect, finite-size charge corrections, 15 runs: 2 s each on 4 vCPUs (AMD EPYC), summing to 30 s.", "Its runs, timed or not, include those on the perfect crystal, and the semilocal search for the defect's structures."]}}